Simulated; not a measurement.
{"formula": "CuNiF2", "space_group": "R-3m", "property": "electric field gradients and quadrupole couplings", "method": {"name": "r²SCAN+U+rVV10 (U = 2.4 eV on Ni)", "program": "our DFT code", "known_error": "In our tests on 74 crystals, none a known magnet or with a U, 83 quadrupole couplings lay typically 10% from the measured ones, but small ones can be far off, and in four salts with nearly degenerate d orbitals Fe's Mössbauer splittings were mostly 1.6 to 3 times too large."}, "notes": ["The gradients are for atoms at rest. Vzz is the tensor's principal value of largest size. A coupling is the size of eQVzz/h, for the isotope's tabulated quadrupole moment Q (Stone, IAEA, INDC(NDS)-0833, 2021).", "The gradient at Ni is less sure than the known error says. In our repeats of gradients over 0.3 × 10²¹ V/m² that passed our other checks, our DFT code's and VASP's sizes differed by over a quarter at 17 of 48 sites of Ni and 12 of 44 of Ir, against 4% of all others.", "The gradients are those of the magnetic state, whose order, uneven filling of the orbitals or slight distortion can give a site a gradient or an asymmetry that the structure's symmetry forbids. Where it makes a site's atoms differ, the largest is given. An NQR line leaves out the hyperfine field of that order, which would split it.", "The remaining notes are on the crystal's structure and ground state.", "r²SCAN+U+rVV10 can choose the wrong magnetic order, or give one to a crystal that really has none."], "caution": "Some of these results are doubtful; see the notes after them.", "values": {"sites": {"Cu": {"Vzz_1e21_V_per_m2": -2.6, "asymmetry": 0.0, "Vzz_axis": "along c (towards a neighbouring F)", "isotope": "63Cu", "quadrupole_coupling_size_MHz": 13.8, "highest_NQR_line_MHz": 6.91}, "Ni": {"Vzz_1e21_V_per_m2": 0.29, "asymmetry": 0.0, "isotope": "61Ni", "quadrupole_coupling_size_MHz": 1.14, "highest_NQR_line_MHz": 0.57}, "F": {"Vzz_1e21_V_per_m2": -0.97, "asymmetry": 0.0}}}, "structure": {"cell": {"a": 2.858, "c": 23.478}, "sites": [["Cu", "3a", 0, 0, 0], ["Ni", "3b", 0, 0, 0.5], ["F", "6c", 0, 0, 0.1203]], "relaxed_in": "r²SCAN+U+rVV10 (U = 2.4 eV on Ni)", "starting_structure": "a calculated one from the Alexandria database"}, "ground_state": {"method": "r²SCAN+U+rVV10", "program": "our DFT code", "energy_above_hull_meV_per_atom": 529, "magnetic_order": "ferromagnetic", "kind_of_order_is_decided_in_this_method": false}, "notes_on_the_results": {"notes": ["By Löwdin's projections, Cu's d orbitals hold 9.87 electrons, and dxy + dx²−y² − (dxz + dyz)/2 − dz² is −0.10, with z along the axis of Vzz. These counts move charge from anions to cations, so they compare only between sites with like neighbours, and to about 0.03 electron. A positive imbalance makes Vzz more positive, but uneven p orbitals, which aren't counted, often outweigh it.", "At Ni and F, a coarser mesh of k-points may change the gradient by up to a quarter, or by 0.04 × 10²¹ V/m² where it is small.", "The remaining notes are on the crystal's structure and ground state.", "The magnetic order is undecided, since the lowest states are too close to rank with confidence.", "The electrons with a U may settle in several states, and this is the lowest that a search found in this cell.", "The crystal comes out as a metal with its U, which suits insulators: a U favours moments, and an order of charges or orbitals that would open a gap can be missed."]}, "run_times": {"this_property": ["Our DFT code, r²SCAN+U+rVV10 single point with electric field gradients, 2 runs (4 atoms, spin-polarised): 23 s (8,192 k-points) and 99 s (21,296 k-points) on 16 vCPUs.", "Our DFT code, r²SCAN+U+rVV10 single point (4 atoms, 6,272 k-points, spin-polarised): 48 s on 16 vCPUs (Intel Xeon).", "Together these used 45 vCPU-minutes."]}}